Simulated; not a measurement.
{"formula": "Co5CuGe3", "space_group": "P6_3/mcm", "property": "magnetic ground state among collinear orders", "method": {"name": "r²SCAN", "program": "dft", "known_error": "On metals of V to Ni other than oxides and halides in our tests, it told rightly whether a magnet has a net moment or is an antiferromagnet in 82 of 96, made strong magnets' net moments 14% too large on average, and gave moments to 13 of 22 that have no magnetic order. Its competing phases and elements may have used any of our builds. Put on one zero, their energies agreed within 0.13 meV per atom in nine of ten, but about one magnetic run in fifty ended in another state."}, "notes": ["The moments are spins alone, and a site's is that within a sphere whose radius is about 0.4 of its atom's shortest bond.", "A label such as Co1 counts that element's sites, in the structure's order.", "The polarisation is averaged over about 0.1 eV.", "Moments that are too large can reverse the polarisation's sign, as they do in iron.", "r²SCAN puts the magnetic metals Cr, Fe and Co too low in energy beside many of their compounds, so one that has been made can seem unstable, most of all where that element is among its competing phases.", "In our tests r²SCAN made most magnetic metals' net moments too large, a few by over half. A weak moment can be several times too large, and even a large one may not be real."], "caution": "Some of these results are doubtful; see the notes after them.", "structure": {"cell": {"a": 6.99, "c": 4.919}, "sites": [["Co", "4d", "1/3", "2/3", 0], ["Co", "6g", 0.3064, 0, 0.25], ["Cu", "2b", 0, 0, 0], ["Ge", "6g", 0.6386, 0, 0.25]], "relaxed_in": "r²SCAN", "starting_structure": "a calculated one from the Alexandria database"}, "values": {"magnetic_order": "ferrimagnetic", "kind_of_order_is_decided_in_this_method": true, "net_moment_μB_per_formula_unit": 1.1, "magnetisation_T": 0.12, "site_moments_μB": {"Co1": [1.52, -1.59], "Co2": 0.42}, "spin_polarisation_at_fermi_level_percent": 3, "list_of_orders": [{"order": "the ground state's order (spins opposed in none of the Co1–Co1 pairs at 2.44 Å, half of the Co1–Co2 pairs at 2.74 Å and all of the Co1–Co1 pairs at 4.06 Å)", "energy_meV_per_magnetic_atom": -8.2}, {"order": "parallel spins", "energy_meV_per_magnetic_atom": 0}, {"order": "spins opposed in none of the Co1–Co1 pairs at 2.44 Å and all at 4.06 Å (1.6 μB on only 2/5 of the Co)", "energy_meV_per_magnetic_atom": 3.4}, {"order": "spins opposed in all of the Co1–Co1 pairs at 2.44 Å, half of the Co1–Co2 pairs at 2.74 Å and all of the Co1–Co1 pairs at 4.06 Å", "energy_meV_per_magnetic_atom": 167}]}, "ground_state": {"method": "r²SCAN", "program": "dft", "energy_above_hull_meV_per_atom": 88}, "notes_on_the_results": {"notes": ["By their coarse meshes of k-points, the list's energies can be several meV off.", "Spins are parallel out to 2.46 Å, and opposed in all of the Co1–Co1 pairs at 4.04 Å and in all at 4.73 Å. That leaves out the Co atoms with smaller moments.", "This is the lowest state found from 54 collinear starts. The list's distances and energies, per magnetic atom, are from rougher runs with fewer k-points, on the structure relaxed from parallel spins. With the two compared states relaxed and with the full k-points, this state lies 15.8 meV per magnetic atom below parallel spins. The list leaves out further states, from +21 up. The atoms that count as magnetic here are 2/5 of the Co.", "In its magnetic order, a distortion shifts atoms by up to 0.02 Å, which is averaged out in the structure that is given."]}}